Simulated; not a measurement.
{"formula": "LaTaO4", "space_group": "Pbca", "property": "vacancy", "of": {"defect": "O vacancy", "charge": 0}, "method": {"name": "r²SCAN supercell, relaxed in a fixed cell", "program": "dft", "known_error": "In 25 pure metals the vacancy's energy was 0.3 eV from the measured one on average and up to 1.1 eV off, and O's in twelve oxides 0.8 eV and up to 1.9; no alloy or metallic compound was checked, and of magnetic compounds only two oxides, whose O vacancies were 0.3 and 0.9 eV too high."}, "notes": ["Only the neutral defect was calculated, though in a crystal with a gap a charged one may cost less.", "An element's sites are numbered in the order in which the structure lists them.", "The values leave out spin–orbit coupling.", "The remaining notes are on the crystal's structure and ground state.", "A real form can lie above another if it is made at high pressure or temperature. DFT can also misrank two forms, as r²SCAN puts rutile above anatase, and hcp Co above bcc.", "In a wide-gap oxide of Ti, V, Nb, Ta, Mo or W, the gap in r²SCAN is typically 0 to 15% below the measured edge of absorption, by our tests."], "values": {"formation_energy_with_its_atom_put_in_its_element_eV": null, "element_as": null, "change_of_net_moment_muB": null}, "structure": {"cell": {"a": 7.523, "b": 7.962, "c": 11.1}, "sites": [["La", "8c", 0.247, 0.1275, 0.0262], ["Ta", "8c", 0.0003, 0.6156, 0.7503], ["O", "8c", 0.0021, 0.1265, 0.2472], ["O", "8c", 0.07, 0.122, 0.5801], ["O", "8c", 0.0685, 0.6266, 0.5793], ["O", "8c", 0.2499, 0.126, 0.8067]], "relaxed_in": "r²SCAN", "starting_structure": "a calculated one from the Materials Project"}, "ground_state": {"method": "r²SCAN", "program": "dft", "energy_above_hull_meV_per_atom": 19, "magnetic_order": "none"}, "notes_on_the_results": {"notes": ["Its energy isn't settled. The crystal itself has a lower form, into which the defect lets it relax. With the atom put back, the supercell of 96 atoms relaxes to 7 meV per atom under the crystal, or 0.64 eV in all. There O has moved furthest, by 0.37 Å, and to within 0.1 Å the space group is Pnma. In a supercell of 96 atoms that repeats every 11.0 Å, the calculation gave 6.40 eV for the vacancy on O3, against O₂ molecules. That is after 0.17 eV was taken off, by an estimate, for electrons or holes that crowd the bands. The vacancy is set against the supercell relaxed without it, which lies 0.64 eV under the undistorted crystal. The cell's net moment changed by 1.46 μB. A lone vacancy's energy in this crystal may be very different, so nothing here counts as a value. A learned potential (PET-OMat) finds the crystal itself ready to distort, as DFT does, so DFT started from the undistorted crystal. Other minima weren't looked for, and one may be lower.", "The remaining notes are on the crystal's structure and ground state.", "The crystal's structure is within 0.1 Å of space group Pbcm.", "The crystal lies 19 meV per atom above another structure of this formula, a measured one (COD 1528966) in space group P2_1/c."]}, "run_times": {"this_property": ["The learned potential PET-OMat, relaxations of a supercell with a vacancy (95 atoms, 4 defect positions): 2.9 min on 16 vCPUs (AMD EPYC).", "r²SCAN relaxation in a fixed cell, 7 runs (4 k-points): from 32 s (96 atoms, 6 steps) to 87 s (95 atoms, spin-polarised, 6 steps) on 16 vCPUs (AMD EPYC), summing to 7.3 min.", "r²SCAN single point, 12 runs: from 18 s (48 atoms, 32 k-points) to 2.7 min (95 atoms, 16 k-points, spin-polarised) on 16 vCPUs (AMD EPYC), summing to 12 min.", "r²SCAN single point (48 atoms, 8 k-points): 15 s on 4 vCPUs (AMD EPYC).", "Together these used 5.9 vCPU-hours.", "Its runs, timed or not, include those on the perfect crystal, but not any shared ones behind its element's energy."]}}